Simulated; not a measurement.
{"formula": "Pd3GeAs", "space_group": "Pmc2_1", "property": "orbital make-up of the electronic states", "method": {"name": "r²SCAN, with Löwdin's projections of the states", "program": "our DFT code", "known_error": "In our tests on 61 crystals, our DFT code and VASP agreed within 0.05 eV on a centre and 1 point on a share nine times in ten, but another choice of orbitals often changes a share by 10 to 60% of itself, and typically moves a centre by 0.1 eV, or by 0.3 for an early metal's d and 0.7 for a metal's p."}, "notes": ["Our DFT code projects the states on free atoms' orbitals, made orthogonal by Löwdin's method, and our own script averages over energy, so counts and shares are approximate.", "A shell's centre is the mean energy of the middle 80% of its filled states, over all its element's atoms, and its marks are the means around their 10% and 90% points. Its count includes its share of the bonds, so a formally empty shell has one too.", "Energies are from the Fermi level, and states are counted down to −12 eV, or −17 for Ge 4s, Ge 4p, As 4s and As 4p. A shell may have gaps between its marks, so its centre is a mean and needn't be a level. Weight in a distant band can pull a mark far out, and the centre too.", "Densities of states are of both spins, and are converged to about 5%, except beside narrow peaks and in dips. Those at the Fermi level are averaged over about 0.1 eV, so beside a steep edge they take in its tail.", "The rest of the states lies in shells that aren't named, such as most elements' outer s, or in no orbital, as between the atoms. Most metals' empty p shells aren't projected on, so their neighbours' counts and shares take in part of that weight."], "structure": {"cell": {"a": 3.939, "b": 7.351, "c": 6.11}, "sites": [["Pd", "2a", 0, 0.0832, 0], ["Pd", "2a", 0, 0.3071, 0.39], ["Pd", "2b", 0.5, 0.1854, 0.6816], ["Ge", "2b", 0.5, 0.1446, 0.256], ["As", "2a", 0, 0.3724, 0.7858]], "relaxed_in": "r²SCAN", "starting_structure": "a calculated one from the Alexandria database"}, "values": {"filled_shells": {"Pd 4d": {"electrons_per_atom": 9.2, "centre_eV": -3.59, "lower_mark_eV": -5.5, "upper_mark_eV": -1.9}, "Ge 4s": {"electrons_per_atom": 1.5, "centre_eV": -9.16, "lower_mark_eV": -10.4, "upper_mark_eV": -2.2}, "Ge 4p": {"electrons_per_atom": 2.6, "centre_eV": -4.04, "lower_mark_eV": -6.0, "upper_mark_eV": -0.8}, "As 4s": {"electrons_per_atom": 1.7, "centre_eV": -11.32, "lower_mark_eV": -12.3, "upper_mark_eV": -4.1}, "As 4p": {"electrons_per_atom": 3.4, "centre_eV": -3.74, "lower_mark_eV": -5.9, "upper_mark_eV": -0.6}}, "states_at_the_fermi_level_per_eV_per_atom": 0.36, "mean_states_per_eV_per_atom_in_ranges_from_the_fermi_level": {"−1.5 to 0 eV": 0.42, "−0.3 to 0 eV": 0.46, "0 to 0.3 eV": 0.3, "0 to 1.5 eV": 0.41}, "shares_at_the_fermi_level_percent": {"Pd 4d": 38, "As 4p": 29, "Ge 4p": 18, "Ge 4s": 4, "As 4s": 2, "the rest": 8}, "states_at_the_fermi_level_per_eV_per_atom_of_its_element": {"Pd 4d": 0.23, "Ge 4s": 0.069, "Ge 4p": 0.33, "As 4s": 0.044, "As 4p": 0.54}}, "ground_state": {"method": "r²SCAN", "program": "our DFT code", "energy_above_hull_meV_per_atom": 106, "magnetic_order": "none"}, "notes_on_the_results": {"notes": ["Within 1.5 eV of the Fermi level the density of states, per eV and atom and averaged over about 0.1 eV, is highest (0.55) at the lower end of that range. Within 1.5 eV of the Fermi level it is lowest (0.29) at +0.15 eV."]}, "run_times": {"this_property": ["Our DFT code, r²SCAN single point with density of states (10 atoms, 270 k-points, 1,683-point k-mesh for the density of states): 36 s on 16 vCPUs (AMD EPYC)."]}}